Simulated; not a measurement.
{"formula": "Ca2Pt4SnSi3", "space_group": "P-4m2", "property": "orbital make-up of the electronic states", "method": {"name": "r²SCAN, with Löwdin's projections of the states", "program": "our DFT code", "known_error": "In our tests on 61 crystals, our DFT code and VASP agreed within 0.05 eV on a centre and 1 point on a share nine times in ten, but another choice of orbitals often changes a share by 10 to 60% of itself, and typically moves a centre by 0.1 eV, or by 0.3 for an early metal's d and 0.7 for a metal's p."}, "notes": ["Our DFT code projects the states on free atoms' orbitals, made orthogonal by Löwdin's method, and our own script averages over energy, so counts and shares are approximate.", "A shell's centre is the mean energy of the middle 80% of its filled states, over all its element's atoms, and its marks are the means around their 10% and 90% points. Its count includes its share of the bonds, so a formally empty shell has one too.", "Energies are from the Fermi level, and states are counted down to −12 eV, or −17 for Sn 5s, Sn 5p and Si 3p. A shell may have gaps between its marks, so its centre is a mean and needn't be a level. Weight in a distant band can pull a mark far out, and the centre too.", "Densities of states are of both spins, and are converged to about 5%, except beside narrow peaks and in dips. Those at the Fermi level are averaged over about 0.1 eV, so beside a steep edge they take in its tail.", "The rest of the states lies in shells that aren't named, such as most elements' outer s, or in no orbital, as between the atoms. Most metals' empty p shells aren't projected on, so their neighbours' counts and shares take in part of that weight.", "The empty d shell of Ca is projected on for the shares, and not for the counts.", "The d shell of Ca is wide enough to take in part of the neighbours' states, so its weight at the Fermi level can be too high.", "These states are calculated without spin–orbit coupling, which would split Pt 5d and Sn 5p."], "structure": {"cell": {"a": 4.24, "c": 10.282}, "sites": [["Ca", "2g", 0, 0.5, 0.242], ["Pt", "1a", 0, 0, 0], ["Pt", "1b", 0.5, 0.5, 0], ["Pt", "2g", 0, 0.5, 0.6473], ["Sn", "1c", 0.5, 0.5, 0.5], ["Si", "1d", 0, 0, 0.5], ["Si", "2g", 0, 0.5, 0.8772]], "relaxed_in": "r²SCAN", "starting_structure": "a calculated one from the Alexandria database"}, "values": {"filled_shells": {"Pt 5d": {"electrons_per_atom": 9.1, "centre_eV": -4.17, "lower_mark_eV": -6.2, "upper_mark_eV": -2.2}, "Sn 5s": {"electrons_per_atom": 1.4, "centre_eV": -8.34, "lower_mark_eV": -11.2, "upper_mark_eV": -2.2}, "Sn 5p": {"electrons_per_atom": 2.9, "centre_eV": -4.11, "lower_mark_eV": -8.5, "upper_mark_eV": -0.6}, "Si 3p": {"electrons_per_atom": 3.0, "centre_eV": -4.06, "lower_mark_eV": -6.9, "upper_mark_eV": -0.6}}, "states_at_the_fermi_level_per_eV_per_atom": 0.37, "mean_states_per_eV_per_atom_in_ranges_from_the_fermi_level": {"−1.5 to 0 eV": 0.42, "−0.3 to 0 eV": 0.44, "0 to 0.3 eV": 0.36, "0 to 1.5 eV": 0.37}, "shares_at_the_fermi_level_percent": {"Pt 5d": 31, "Si 3p": 31, "Ca 3d": 16, "Sn 5p": 8, "Sn 5s": 1, "the rest": 13}, "states_at_the_fermi_level_per_eV_per_atom_of_its_element": {"Ca 3d": 0.3, "Pt 5d": 0.29, "Sn 5s": 0.036, "Sn 5p": 0.28, "Si 3p": 0.38}}, "ground_state": {"method": "r²SCAN", "program": "our DFT code", "energy_above_hull_meV_per_atom": 45, "magnetic_order": "none"}, "notes_on_the_results": {"notes": ["Within 1.5 eV of the Fermi level the density of states, per eV and atom and averaged over about 0.1 eV, is highest (0.58) at −0.40 eV. Within 1.5 eV of the Fermi level it is lowest (0.26) at the upper end of that range."]}, "run_times": {"this_property": ["Our DFT code, r²SCAN single point with density of states, 2 runs (10 atoms, 324 k-points, 1,792-point k-mesh for the density of states): 26 to 37 s each on 16 vCPUs (AMD EPYC).", "Of these, the runs added for the analysis of the shells (methods run: r²SCAN) used 9.9 vCPU-minutes.", "Of these, the runs added for the analysis of the Fermi level (methods run: r²SCAN) used 6.9 vCPU-minutes.", "A calculation may also rest on runs that weren't added for it."]}}